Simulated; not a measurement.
{"material": "Fm-3m TaC(100) on Pa-3 PdAs₂(100)", "family": "joints between two conductors", "design": {"substrate": "PdAs2", "film": "TaC", "fit": 1}, "method": "One abrupt interface between two stoichiometric slabs in vacuum, at 0 K, with the film strained to the substrate. Indices are on the axes of each space group's standard setting. Each crystal was relaxed beforehand in r²SCAN+rVV10 in VASP. The learned potential PET-MAD ranked its faces and endings, and with D3 chose the arrangement, and but for magnetic metals and some other magnets set the film's thinning and inner displacements and each slab's far face, which DFT holds as they are. r²SCAN+rVV10 in our DFT code (PAW, 480 eV, dipole correction) relaxed up to 6 Å on each side of the interface, and the same atoms of each slab alone, for up to three pairs of endings. The values are those of the pair with the highest work of separation less the cost of its two cuts, which is the potential's less what the bare slabs gain in DFT.", "check_against_measurements": {"summary": "The works were compared with published values for 30 pairs. The 6 pairs of solid elements, whose values rest on estimated surface energies, were 0.27 J/m² off (root mean square), but the 24 of a metal on a carbide, nitride or boride, mostly measured as liquid drops and then raised by 28% (the median by which the solid metals' calculated surface energies exceed their liquids' measured surface tensions), were 1.3 J/m² too high on average, and their differences hardly beat predicting none (1.15 against 1.26 J/m²). The work functions of 41 faces, nearly all of elements, were 0.31 eV off, and 0.11 eV too low on average. Works between other compounds, and the distance, are unchecked. About a fifth of the library was added after this comparison: most of its magnets, ordered alloys and semimetals, every crystal of over 24 atoms, and those with Pr, Nd or a noble gas.", "properties": {"work of separation": {"bar": "missed, with an error in a change of 1.18 J/m², against a bar of 0.45 and 1.44 for predicting no change", "least_change_taken_as_resolved": "1.45 J/m²"}, "contact potential": {"bar": "missed, with an error in a change of 0.41 eV, against a bar of 0.30 and 0.82 for predicting no change", "least_change_taken_as_resolved": "0.45 eV"}}}, "warnings": ["Nothing tests whether the two crystals would react, or whether this interface could be grown. Other faces, endings or oxygen contents can give very different values."], "substrate": {"formula": "PdAs2", "space_group": "Pa-3", "lattice_lengths_A": [6.01, 6.01, 6.01], "face": "(100)", "cells_in_the_ending": 1, "outer_planes_before_relaxing": "As₂, Pd₂ at 0.7 Å, As₂ at 1.4 Å", "bare_work_function_eV": 5.16}, "film": {"formula": "TaC", "space_group": "Fm-3m", "lattice_lengths_A": [4.455, 4.455, 4.455], "face": "(100)", "cells_in_the_ending": 1, "outer_planes_before_relaxing": "TaC, TaC at 2.2 Å", "note": "The lattice lengths are the unstrained crystal's, and the bare levels the strained film's.", "bare_work_function_eV": 3.76}, "fit": "4 cells of TaC(100) on 1 of PdAs₂(100), with [01-1] along [010], in 36.1 Å² and 72 atoms; the film is strained by −4.6% and −4.6% in the plane and +1.1% along its normal", "values": {"work_of_separation_J_per_m2": 1.73, "shortest_distance_across_A": 2.69, "contact_potential_eV": -1.41}, "standard_errors": {}, "definitions": {"work_of_separation_J_per_m2": "The energy to part the interface into two relaxed slabs, with the film still strained.", "shortest_distance_across_A": "The shortest distance between an atom of the substrate and one of the film.", "contact_potential_eV": "The film's work function less the substrate's, on the bare faces that join."}, "search": ["the learned potential PET-MAD, with D3's dispersion, relaxed 32 placings, and has a work of separation of 1.69 J/m² for this one", "PdAs₂ ends, before relaxing and in one cell of its face, in As₂, Pd₂ at 0.7 Å, As₂ at 1.4 Å", "TaC ends, before relaxing and in one cell of its face, in TaC, TaC at 2.2 Å"], "other_endings": [], "bonding": "shortest distance across 2.69 Å (Ta–As, the film's atom first); contacts within 1.17 times their covalent radii and 0.7 Å of both atoms' shortest: Ta–As 5.5 per nm² at 2.69 Å, Ta–Pd 5.5 per nm² at 3.26 Å", "structure": {"cell_A": [[6.01, 0.0, 0.0], [0.0, 6.01, 0.0], [0.0, 0.0, 38.4]], "symbols": "As As Pd Pd As As As As Pd Pd As As As As Pd Pd As As As As Pd Pd As As Ta C Ta C Ta C Ta C Ta C Ta C Ta C Ta C Ta C Ta C Ta C Ta C Ta C Ta C Ta C Ta C Ta C Ta C Ta C Ta C Ta C Ta C Ta C Ta C", "substrate_atoms": 24, "positions_from_the_learned_potential_A": [[3.78, 3.87, 7.07], [5.23, 0.87, 7.08], [5.96, 3.07, 7.83], [3.05, 0.06, 7.83], [2.32, 2.39, 8.3], [0.68, 5.4, 8.3], [3.71, 5.3, 10.06], [5.3, 2.3, 10.06], [0.01, 6.0, 10.73], [3.0, 3.0, 10.73], [2.3, 0.7, 11.41], [0.71, 3.71, 11.41], [3.71, 3.7, 13.04], [5.31, 0.7, 13.04], [6.0, 3.0, 13.73], [3.01, 6.0, 13.73], [2.3, 2.29, 14.4], [0.71, 5.3, 14.4], [3.74, 5.35, 16.1], [5.28, 2.34, 16.1], [0.04, 0.06, 16.67], [2.97, 3.06, 16.67], [2.31, 0.8, 17.35], [0.7, 3.8, 17.35], [4.52, 5.04, 31.05], [0.01, 0.53, 31.33], [3.02, 0.53, 28.87], [4.52, 5.04, 28.96], [4.52, 5.04, 26.67], [3.02, 3.53, 26.67], [3.02, 0.53, 24.36], [4.52, 5.04, 24.43], [4.52, 5.04, 22.18], [3.02, 0.53, 22.11], [3.02, 0.54, 19.91], [4.51, 5.05, 19.77], [1.52, 5.04, 31.05], [3.02, 0.53, 31.33], [0.01, 0.53, 28.87], [1.51, 5.04, 28.96], [1.52, 5.04, 26.67], [0.01, 3.53, 26.67], [0.01, 0.53, 24.35], [1.51, 5.04, 24.44], [1.52, 5.04, 22.19], [0.01, 0.53, 22.09], [0.01, 0.54, 19.97], [1.53, 5.04, 19.87], [4.52, 2.03, 31.05], [0.01, 3.54, 31.33], [3.02, 3.53, 28.87], [4.52, 2.03, 28.96], [4.52, 2.03, 26.67], [3.02, 0.53, 26.67], [3.02, 3.54, 24.34], [4.52, 2.03, 24.43], [4.52, 2.03, 22.18], [3.02, 3.53, 22.09], [3.03, 3.54, 19.97], [4.53, 2.04, 19.77], [1.52, 2.03, 31.05], [3.02, 3.54, 31.33], [0.01, 3.53, 28.87], [1.51, 2.03, 28.96], [1.52, 2.03, 26.67], [0.01, 0.53, 26.67], [0.01, 3.54, 24.36], [1.51, 2.03, 24.44], [1.51, 2.03, 22.19], [0.01, 3.54, 22.11], [0.02, 3.55, 19.92], [1.51, 2.04, 19.87]], "relaxed_positions_A": [[3.78, 3.87, 7.07], [5.23, 0.87, 7.08], [5.96, 3.07, 7.83], [3.05, 0.06, 7.83], [2.32, 2.39, 8.3], [0.68, 5.4, 8.3], [3.71, 5.3, 10.06], [5.3, 2.3, 10.06], [0.01, 6.0, 10.73], [3.0, 3.0, 10.73], [2.3, 0.7, 11.41], [0.71, 3.71, 11.41], [3.69, 3.69, 13.05], [5.33, 0.69, 13.05], [6.0, 2.99, 13.71], [3.02, 6.0, 13.72], [2.3, 2.29, 14.39], [0.71, 5.29, 14.39], [3.74, 5.39, 16.09], [5.28, 2.39, 16.09], [0.03, 0.12, 16.7], [2.98, 3.12, 16.7], [2.31, 0.85, 17.33], [0.71, 3.86, 17.33], [4.52, 5.08, 31.06], [0.01, 0.57, 31.33], [3.01, 0.57, 28.87], [4.51, 5.07, 28.96], [4.52, 5.07, 26.67], [3.01, 3.57, 26.67], [3.01, 0.57, 24.35], [4.52, 5.07, 24.44], [4.51, 5.08, 22.17], [3.01, 0.57, 22.12], [3.0, 0.57, 19.92], [4.51, 5.08, 19.81], [1.51, 5.08, 31.06], [3.01, 0.57, 31.33], [0.01, 0.57, 28.87], [1.51, 5.07, 28.96], [1.51, 5.07, 26.67], [0.01, 3.57, 26.67], [0.01, 0.57, 24.34], [1.51, 5.07, 24.45], [1.51, 5.07, 22.16], [0.01, 0.56, 22.08], [-0.0, 0.57, 19.92], [1.52, 5.08, 19.92], [4.52, 2.07, 31.06], [0.01, 3.57, 31.33], [3.01, 3.57, 28.87], [4.51, 2.07, 28.96], [4.52, 2.07, 26.67], [3.01, 0.57, 26.67], [3.01, 3.57, 24.34], [4.52, 2.07, 24.44], [4.52, 2.07, 22.17], [3.02, 3.57, 22.08], [3.02, 3.57, 19.92], [4.52, 2.07, 19.81], [1.51, 2.07, 31.06], [3.01, 3.57, 31.33], [0.01, 3.57, 28.87], [1.51, 2.07, 28.96], [1.51, 2.07, 26.67], [0.01, 0.57, 26.67], [0.01, 3.57, 24.35], [1.51, 2.07, 24.45], [1.51, 2.07, 22.16], [0.01, 3.57, 22.12], [0.02, 3.58, 19.92], [1.5, 2.07, 19.92]], "largest_force_eV_per_A": 0.035}, "run_times": ["structure search with the learned potential PET-MAD and D3 (72 atoms): 129 s on 16 vCPUs (AMD EPYC).", "r²SCAN+rVV10 relaxation of a slab in our DFT code, 3 runs (24 to 72 atoms): 42 to 330 s each on 16 vCPUs (AMD EPYC, Intel Xeon).", "r²SCAN+rVV10 single point of a slab in our DFT code, 3 runs (24 to 72 atoms): 67 to 104 s each on 16 vCPUs (AMD EPYC, Intel Xeon)."]}